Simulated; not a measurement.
{"formula": "ThZn4", "space_group": "I4/mmm", "property": "surface energy and work function", "of": {"face": "(0 0 1)", "termination": "half a plane of Zn, with Zn at 1.34 Å beneath it as cut"}, "method": {"name": "r²SCAN on a slab", "program": "dft", "known_error": "In our r²SCAN tests, work functions were 0.2 eV too low on average and up to 0.7 (37 faces of 16 crystals), and five elements' mean surface energies within 21% of measurement; compounds' are untested."}, "notes": ["The surface stress is rough: in our test on one face of a metal, it went from 0.8 to 1.9 N/m with the mesh and the thickness.", "The cut leaves half of one plane on each side, and a face that ends in a whole plane can have very different values.", "The cut breaks 33.1 Zn–Zn (2.51 to 3.01 Å) and 22.1 Th–Zn (3.32 Å) bonds per nm², for the two new faces together.", "The slab is bare and stoichiometric. A learned potential (PET-OMat) chose its cut and starting positions, from which r²SCAN relaxed it, with its middle held. A reconstruction may have been missed, and no other thickness was tried.", "The values leave out spin–orbit coupling."], "values": {"surface_energy_J_per_m2": 1.57, "work_function_eV": 4.15, "tensile_surface_stress_averaged_over_directions_N_per_m": 0.7, "outer_atoms_move_out_from_slab_middle_A": {"Zn": {"least": -0.34, "greatest": -0.23}}}, "structure": {"cell": {"a": 4.255, "c": 10.206}, "sites": [["Th", "2a", 0, 0, 0], ["Zn", "4d", 0, 0.5, 0.25], ["Zn", "4e", 0, 0, 0.3813]], "relaxed_in": "r²SCAN", "starting_structure": "a measured one from the Crystallography Open Database", "slab": {"atoms": 30, "thickness_A": 15.3, "surface_cell": {"a": 4.26, "b": 8.51, "gamma": 90.0}}}, "ground_state": {"method": "r²SCAN", "program": "dft", "energy_above_hull_meV_per_atom": 0, "magnetic_order": "none"}, "notes_on_the_results": {"notes": ["Another cut of this face gives 1.58 J/m², as the mean of its two sides.", "Another cut of this face gives 1.54 J/m², as the mean of its two sides."]}, "run_times": {"this_property": ["The learned potential PET-OMat, first guess at the structure, which DFT may not use (5 atoms): 10 s on 4 vCPUs (AMD EPYC).", "The learned potential PET-OMat, screening and relaxations of candidate slabs, 3 runs (at most 112 atoms): from 32 s (1 face) to 4.6 min (13 faces) on 16 vCPUs (AMD EPYC), summing to 6.2 min.", "r²SCAN relaxation in a fixed cell (30 atoms, 42 k-points, cell with vacuum, 5 steps): 4 s on one H100 GPU.", "r²SCAN single point, 2 runs: 46 s (5 atoms, 2,340 k-points) and 2.1 min (30 atoms, 90 k-points, cell with vacuum) on 4 vCPUs (Intel Xeon 6975P-C).", "r²SCAN relaxation in a fixed cell, 4 runs (cell with vacuum): from 19 s (15 atoms, 81 k-points, 5 steps) to 1.7 min (30 atoms, 45 k-points, 8 steps) on 16 vCPUs (AMD EPYC), summing to 3.5 min.", "r²SCAN single point, 3 runs: from 14 s (5 atoms, 13×13×13 k-mesh) to 48 s (15 atoms, 169 k-points, cell with vacuum) on 4 vCPUs (AMD EPYC), summing to 1.7 min.", "r²SCAN single point, 4 runs: from 22 s (10 atoms, 1,183 k-points) to 60 s (30 atoms, 91 k-points, cell with vacuum) on 16 vCPUs, summing to 2.8 min.", "Together these used 3.6 vCPU-hours and 4 s of an H100.", "These runs were for 5 cuts of its faces together."]}}